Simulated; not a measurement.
{"formula": "LiSrInO3", "space_group": "P2_1/m", "property": "effective masses", "method": {"name": "r²SCAN without spin–orbit coupling or phonons, as the bare bands' conductivity masses, averaged over each edge's carriers at 300 K", "program": "The DFT code and BoltzTraP2 26.3.1", "known_error": "We have no test on bands as narrow as its holes', whose masses depend strongly on the functional, and whose real carriers often hop as small polarons, while in our tests the electrons' masses of 12 semiconductors were 8% off HSE06's."}, "notes": ["A carrier's mass is the harmonic mean over directions.", "The distance to the next band is the least at one k-point, among the states within 0.1 eV of the edge.", "Coordinates of k are in the reciprocal axes of the conventional cell.", "The remaining notes are on the crystal's structure and ground state.", "The gap in r²SCAN is typically 20 to 30% too narrow, by our tests."], "structure": {"cell": {"a": 6.9, "b": 3.321, "c": 7.061, "beta": 104.86}, "sites": [["Li", "2e", 0.0878, 0.25, 0.0921], ["Sr", "2e", 0.1952, 0.25, 0.7363], ["In", "2e", 0.6688, 0.25, 0.6664], ["O", "2e", 0.1217, 0.25, 0.363], ["O", "2e", 0.5517, 0.25, 0.3445], ["O", "2e", 0.8088, 0.25, 0.9758]], "relaxed_in": "r²SCAN", "starting_structure": "a calculated one from the Alexandria database"}, "values": {"electron_mass_mₑ": 0.38, "electron_masses_by_direction_mₑ": {"along b": 0.34, "at 2° from the normal to the bc plane": 0.36, "at 2° from c": 0.46}, "electron_density_of_states_mass_mₑ": 0.37, "effective_density_of_conduction_states_at_300_K_per_cm3": 5.7e+18, "conduction_bottom_at": "Γ", "distance_to_the_next_conduction_band_eV": 1.92, "hole_mass_mₑ": 6.7, "hole_masses_by_direction_mₑ": {"at 12° from [101]": 4.5, "along b": 6.9, "at 14° from [10−1]": 13}, "hole_density_of_states_mass_mₑ": 15, "effective_density_of_valence_states_at_300_K_per_cm3": 1.5e+21, "valence_top_at": "near k = (0.24, 0.12, −0.05)", "distance_to_the_next_valence_band_eV": 0.01}, "ground_state": {"method": "r²SCAN", "program": "dft", "energy_above_hull_meV_per_atom": 29, "magnetic_order": "none"}, "run_times": {"this_property": ["r²SCAN single point with band energies, 2 runs (12 atoms, 60 k-points): 10 s (bands at 1 k-point) and 25 s (bands at 99 k-points) on 4 vCPUs (Intel Xeon).", "r²SCAN single point with band energies, 4 runs (12 atoms, 60 k-points): from 7 s (bands at 256 k-points) to 15 s (bands at 320 k-points) on 16 vCPUs (Intel Xeon), summing to 43 s.", "BoltzTraP2, band interpolation and Boltzmann transport (12 atoms, 7 bands, 607 irreducible k-points): 13 s on 4 vCPUs (AMD EPYC).", "Together these used 15 vCPU-minutes."]}}